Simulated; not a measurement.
{"formula": "Ba4PtZn3", "space_group": "Pmm2", "property": "plasma frequency and Fermi velocity", "method": {"name": "r²SCAN", "program": "The DFT code and BoltzTraP2 26.3.1", "known_error": "In our tests on 28 metals, its plasma frequencies missed the measured ones by 13% in the median and were mostly too high, most of all in the magnets Fe and FeSn, at 1.7 and 2.6 times the measured."}, "notes": ["BoltzTraP2 interpolated the bands from 360 irreducible k-points. The sums over the Fermi surface are at 300 K, without spin–orbit coupling. The plasma frequency is Drude's, unscreened. All electrons are taken to have one mean free path λ, which isn't calculated. Correlations that make electrons heavier are left out."], "values": {"plasma_frequency_eV": 2.67, "rms_fermi_velocity_1e5_m_per_s": 3.25, "resistivity_times_mean_free_path_1e-16_ohm_m2": 24.6, "lowest_plasma_frequency_eV": 1.46, "highest_plasma_frequency_eV": 3.25, "resistivity_times_mean_free_path_along_best_axis_1e-16_ohm_m2": 17.7, "resistivity_times_mean_free_path_along_worst_axis_1e-16_ohm_m2": 70.8}, "structure": {"cell": {"a": 4.679, "b": 4.786, "c": 12.159}, "sites": [["Ba", "1a", 0, 0, 0], ["Ba", "1b", 0, 0.5, 0.4703], ["Ba", "1c", 0.5, 0, 0.7007], ["Ba", "1d", 0.5, 0.5, 0.2013], ["Pt", "1a", 0, 0, 0.29], ["Zn", "1b", 0, 0.5, 0.7989], ["Zn", "1c", 0.5, 0, 0.3877], ["Zn", "1d", 0.5, 0.5, 0.8989]], "relaxed_in": "r²SCAN", "starting_structure": "a calculated one from the Alexandria database"}, "ground_state": {"method": "r²SCAN", "program": "dft", "energy_above_hull_meV_per_atom": 40, "magnetic_order": "none"}, "notes_on_the_results": {"notes": ["The plasma frequency is 3.25 eV along a, 2.94 along b and 1.46 along c, with a root mean square of 2.67. On their own k-mesh, these sums have 0.88 states per eV and atom at the Fermi level.", "The resistivity times λ is 17.7 × 10⁻¹⁶ Ω m² along a, 19.4 along b and 70.8 along c, with a harmonic mean of 24.6."]}, "run_times": {"this_property": ["r²SCAN single point with band energies (8 atoms, 160 k-points, bands at 64 k-points): 31 s on 4 vCPUs (AMD EPYC).", "r²SCAN single point with band energies, 4 runs (8 atoms, 160 k-points): from 13 s (bands at 150 k-points) to 28 s (bands at 320 k-points) on 16 vCPUs (AMD EPYC), summing to 91 s.", "BoltzTraP2, band interpolation and Boltzmann transport, 3 runs (8 atoms): from 2 s (6 bands, 64 irreducible k-points) to 4 s (7 bands, 360 irreducible k-points) on 4 vCPUs (AMD EPYC), summing to 9 s.", "Together these used 27 vCPU-minutes."]}}